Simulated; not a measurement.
{"formula": "La3GaTe6", "space_group": "Cmc2_1", "property": "Bader charges", "method": {"name": "r²SCAN+rVV10, with Bader's analysis of the density", "program": "our DFT code", "known_error": "In our tests on over 100 crystals, our DFT code's and VASP's mean charges of an element differed by 0.01 e in the median, and by about 0.3 e at most, in perchlorates, where our DFT code's match a calculation with all the electrons."}, "notes": ["Sites are numbered by element in the order of the structure's list, and are given only where an element's atoms differ by 0.05 e or more.", "A Bader charge is not an oxidation state: in a salt it's usually smaller, and in an alloy it also counts how the atoms share the space.", "Our own script averages the atoms' charges, and gives any maximum of the density on a bond between two like atoms of a non-metal or metalloid to those atoms.", "The values leave out spin–orbit coupling.", "The remaining notes are on the crystal's structure and ground state.", "Without spin–orbit coupling, a narrow gap in r²SCAN+rVV10 of a compound of Sb, Te, Hg or Tl can be too wide as well as too narrow.", "With spin–orbit coupling a gap in r²SCAN+rVV10 is usually too narrow, so it needn't be nearer the real one than the gap without."], "caution": "The crystal's structure or ground state is in some doubt; see the notes after the results.", "values": {"mean_charges_e": {"La": 1.73, "Ga": 0.72, "Te": -0.99}, "charges_of_unlike_sites_e": {"Te1": -0.9, "Te2": -0.99, "Te3": -1.11, "Te4": -0.91}, "mean_basin_volumes_Å3": {"La": 23.9, "Ga": 18.5, "Te": 44.5}}, "structure": {"cell": {"a": 12.512, "b": 15.355, "c": 7.444}, "sites": [["La", "4a", 0, 0.0983, 0], ["La", "8b", 0.1809, 0.4031, 0.1084], ["Ga", "4a", 0, 0.2974, 0.6476], ["Te", "4a", 0, 0.279, 0.2979], ["Te", "4a", 0, 0.4584, 0.7867], ["Te", "8b", 0.1624, 0.0364, 0.3034], ["Te", "8b", 0.1681, 0.2361, 0.8176]], "relaxed_in": "r²SCAN+rVV10", "starting_structure": "a calculated one from the Alexandria database"}, "ground_state": {"method": "r²SCAN+rVV10", "program": "our DFT code", "energy_above_hull_meV_per_atom": 52, "magnetic_order": "none"}, "notes_on_the_results": {"notes": ["The remaining notes are on the crystal's structure and ground state.", "The ground state's band edges weren't searched for again with spin–orbit coupling, so its gap with that may be too wide."]}, "run_times": {"this_property": ["Our DFT code, r²SCAN+rVV10 single point with Bader charges (20 atoms, 54 k-points): 34 s on 16 vCPUs (AMD EPYC)."]}}